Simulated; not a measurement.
{"formula": "Na4Ce3PuS8", "space_group": "R-3m", "property": "magnetic ground state among collinear orders", "method": {"name": "r²SCAN", "program": "dft", "known_error": "On compounds of Ce, Yb and the actinides in our tests, it told rightly whether a magnet has a net moment or is an antiferromagnet in 29 of 41, and gave moments to 30 of 43 that have no magnetic order."}, "notes": ["The moments are spins alone, and a site's is that within a sphere whose radius is about 0.4 of its atom's shortest bond.", "A label such as S2 counts that element's sites, in the structure's order.", "The values with spin–orbit coupling rest on a further run, with no atom moved and the spins started along c. All the others leave it out. A small change in Ce's spin doesn't show that the coupling matters little.", "r²SCAN leaves the 4f electron of trivalent Ce at the Fermi level, which can make an insulator a metal. A partly filled 4f shell has several states in r²SCAN, and a calculation can end in one that is up to 0.1 eV per atom above the lowest.", "A partly filled 5f shell has several states in r²SCAN, and a calculation can end in one that is up to 0.1 eV per atom above the lowest, with another gap and another ranking of the magnetic orders.", "The moments on plutonium are the spins alone, without the orbital moment, which opposes the spin and is usually as large or larger. The real moments on plutonium, and their order, may be quite different, or they may vanish. With five 5f electrons plutonium's real moment is about 1 μB at most, and with six it is zero, so a larger spin here doesn't mean a larger real moment.", "The fillings of the 5f orbitals in these states weren't compared, so some of the difference between them may not be a coupling of the spins.", "r²SCAN puts the filled 5f levels of plutonium too high and the empty ones too low, so the real gap may be much wider than r²SCAN's.", "The moment on Ce is the spin alone, without the orbital moment, which opposes the spin and is usually larger."], "caution": "Some of these results are doubtful; see the notes after them.", "structure": {"cell": {"a": 8.307, "c": 19.788}, "sites": [["Na", "3a", 0, 0, 0], ["Na", "9e", 0.5, 0, 0], ["Ce", "9d", 0.5, 0, 0.5], ["Pu", "3b", 0, 0, 0.5], ["S", "6c", 0, 0, 0.2454], ["S", "18h", 0.1651, 0.8349, 0.5776]], "relaxed_in": "r²SCAN", "starting_structure": "a calculated one from the Alexandria database"}, "values": {"magnetic_order": "antiferromagnetic", "kind_of_order_is_decided_in_this_method": true, "net_moment_μB_per_formula_unit": 0.0, "site_moments_μB": {"Ce": [0.99, -0.99], "Pu": [4.74, -4.74], "S2": 0.0}, "with_spin_orbit": {"sizes_of_spin_moments_μB": {"Ce": 0.98, "Pu": 4.57}}, "without_it_on_the_same_k_points": {"sizes_of_spin_moments_μB": {"Ce": 0.99, "Pu": 4.74}}, "list_of_orders": [{"order": "the ground state's order (spins opposed in 1/3 of the Ce–Ce pairs at 4.15 Å, 1/3 at 7.02 Å and 1/3 of the Ce–Pu pairs at 4.15 Å)", "energy_meV_per_magnetic_atom": -28}, {"order": "parallel spins", "energy_meV_per_magnetic_atom": 0}, {"order": "spins opposed in none of the Ce–Ce pairs at 4.15 Å, all at 7.02 Å and none of the Ce–Pu pairs at 4.15 Å", "energy_meV_per_magnetic_atom": 26}, {"order": "Ce opposed to Pu (spins opposed in none of the Ce–Ce pairs at 4.15 Å, none at 7.02 Å and all of the Ce–Pu pairs at 4.15 Å)", "energy_meV_per_magnetic_atom": 32}]}, "ground_state": {"method": "r²SCAN", "program": "dft", "energy_above_hull_meV_per_atom": 0}, "notes_on_the_results": {"notes": ["By their coarse meshes of k-points, the list's energies can be several meV off.", "Pu spins are opposed in 1/3 of the Pu–Pu pairs at 8.16 Å and in 2/3 at 8.31 Å. Ce spins are opposed in 1/3 of the Ce–Ce pairs at 4.15 Å. The spins form (101) layers 3.4 Å apart, two up and two down.", "This is the lowest state found from five collinear starts. The list's distances and energies, per Ce or Pu atom, are from rougher runs with fewer k-points, on the structure relaxed from parallel spins. With the full k-points, and relaxed only where that promised a gain, this state lies 54 meV per Ce or Pu atom below parallel spins. Relaxing this order promised next to no gain, so its structure is the one to which the parallel start relaxed. The list leaves out further states, from +32 up. In the list, the states at +26 and +32 are metals.", "The ground state's band edges weren't searched for again with spin–orbit coupling, so its gap with that may be too wide."]}}